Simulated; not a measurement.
{"formula": "Nd2Te3", "space_group": "Pnma", "property": "an insulator's quasiparticle gap, as photoemission measures it", "method": {"name": "G₀W₀, starting from the crystal as relaxed in r²SCAN+rVV10", "program": "dft", "settings": {"start": "HSE06"}, "as_run": ["G₀W₀ from HSE06, by the DFT code, on the structure that r²SCAN+rVV10 relaxed in the DFT code, with the screening's full dependence on frequency and without spin–orbit coupling or phonons."], "by_quantity": ["band gap, least direct gap: G₀W₀ from HSE06"], "in_general": "One step of many-body perturbation theory corrects a starting functional's band edges for screened exchange and correlation. Excitons, phonons and spin–orbit coupling, which usually lower absorption edges, are left out. Started from r²SCAN it averaged 0.1 eV above 24 simple solids' measured gaps, and started from HSE06 0.3, scattering by 0.2. From r²SCAN, shallow filled d levels left gaps too narrow, by 1.4 eV in CuCl and 0.5 in ZnO, probably partly because our basis is incomplete. The DFT code calculates the quasiparticle levels. Our own scripts extrapolate them in plane waves and k-points, interpolate the corrections onto the crystal's denser bands, and for heavy atoms may estimate spin–orbit coupling from its effect in r²SCAN.", "caveats": ["Our PAW files hold the 4f electrons of Nd in the core, as those of a trivalent ion, so its 4f moments and levels are left out unless a method treats that shell by name."]}, "notes": ["G₀W₀ from HSE06, by the DFT code, on the structure that r²SCAN+rVV10 relaxed in the DFT code, with the screening's full dependence on frequency and without spin–orbit coupling or phonons.", "The 4f electrons of Nd are held in the core, so this is the gap between the other bands, and any 4f level inside it is missed. There is no harder PAW file with that core, so every run has the usual one for Nd. Spin–orbit coupling on Te can narrow the gap by tenths of an eV or more where its p or d states form a band edge, above all a degenerate one, and any change that the coupling has been found to make in this crystal's gap by another method is a guide to how much."], "structure": {"cell": {"a": 12.294, "b": 4.411, "c": 11.982}, "sites": [["Nd", "4c", 0.0166, 0.25, 0.1874], ["Nd", "4c", 0.1961, 0.25, 0.4985], ["Te", "4c", 0.1193, 0.25, 0.9428], ["Te", "4c", 0.2748, 0.25, 0.1982], ["Te", "4c", 0.4569, 0.25, 0.8764]], "relaxed_in": "r²SCAN+rVV10", "starting_structure": "a measured one from the Crystallography Open Database"}, "values": {"band_gap_by_G₀W₀_from_HSE06_in_eV": 0.77, "least_direct_gap_by_G₀W₀_from_HSE06_in_eV": 0.77, "excess_of_the_least_direct_gap_over_the_band_gap_by_G₀W₀_from_HSE06_in_eV": 0}, "notes_on_the_results": {"notes": ["Band gap by G₀W₀: 0.77 eV, direct, at Γ.", "In HSE06, G₀W₀'s two edge states lie 0.38 eV apart. With bare exact exchange in place of HSE06's exchange and correlation they would lie 5.0 eV apart, so screening takes back 4.2 eV. The quasiparticles' weights Z are 0.78 at the top and 0.79 at the bottom.", "Convergence: 8 k-points, with the screening and the empty bands cut off at 100 eV, give an unconverged 0.61 eV. Extrapolating the mesh, from 4 and 8 points, changes that by −0.01 eV. Extrapolating the basis, by runs with harder PAW files and cutoffs of up to 260 eV on a coarser mesh, and by a remainder that is fitted to higher cutoffs in small cells, changes it by +0.17 eV. The numerical error is about ±0.06 eV, mostly from the basis."], "on_the_method": {"caveats": ["The numerical error is about ±0.06 eV, mostly from the basis."], "uncertainty_of_the_calculation": {"band gap": "0.06 eV"}}}, "run_times": {"this_calculation": ["G₀W₀@HSE06 quasiparticle energies with their ground state, 4 runs (20 atoms): from 84 s (4 k-points, 1,615 bands, 100 eV screening cutoff) to 11 min (2 k-points, 3,267 bands, 165 eV screening cutoff) on 16 vCPUs, summing to 23 min.", "G₀W₀@HSE06 quasiparticle energies with their ground state (20 atoms, 2 k-points, 1,615 bands, 100 eV screening cutoff): 2.5 min on 4 vCPUs (AMD EPYC).", "G₀W₀@HSE06 quasiparticle energies with their ground state (20 atoms, 2 k-points, 6,325 bands, 260 eV screening cutoff): 7.0 min on 60 vCPUs (AMD EPYC).", "r²SCAN+rVV10 single point with band energies (20 atoms, 40 k-points, bands at 3 k-points): 8 s on 16 vCPUs (AMD EPYC).", "Together these used 13 vCPU-hours."]}}